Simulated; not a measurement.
{"formula": "Ba2CaMg9", "space_group": "R-3m", "property": "electric field gradients and quadrupole couplings", "method": {"name": "r²SCAN", "program": "dft", "known_error": "In our tests on 74 crystals, 83 quadrupole couplings of various elements lay typically 10% from the measured ones, and within 25% four times in five, though small ones can be far off."}, "notes": ["The gradients are for atoms at rest. Vzz is the tensor's principal value of largest size. A coupling is the size of eQVzz/h, for the isotope's tabulated quadrupole moment Q (Stone, IAEA, INDC(NDS)-0833, 2021). A site's number counts its element's sites in the structure's order."], "caution": "Some of these results are doubtful; see the notes after them.", "structure": {"cell": {"a": 6.379, "c": 30.985}, "sites": [["Ba", "6c", 0, 0, 0.1429], ["Ca", "3a", 0, 0, 0], ["Mg", "3b", 0, 0, 0.5], ["Mg", "6c", 0, 0, 0.3337], ["Mg", "18h", 0.1668, 0.8332, 0.2538]], "relaxed_in": "r²SCAN", "starting_structure": "a calculated one from the Alexandria database"}, "values": {"sites": {"Ba": {"Vzz_1e21_V_per_m2": -3.51, "asymmetry": 0.0, "isotope": "137Ba", "quadrupole_coupling_size_MHz": 20.0, "highest_NQR_line_MHz": 10.0}, "Ca": {"Vzz_1e21_V_per_m2": 0.7, "asymmetry": 0.0, "isotope": "43Ca", "quadrupole_coupling_size_MHz": 0.691, "highest_NQR_line_MHz": 0.148}, "Mg1": {"Vzz_1e21_V_per_m2": 0.07, "asymmetry": 0.0, "Vzz_axis": "along c", "isotope": "25Mg", "quadrupole_coupling_size_MHz": 0.337, "highest_NQR_line_MHz": 0.101}, "Mg2": {"Vzz_1e21_V_per_m2": -0.65, "asymmetry": 0.0, "Vzz_axis": "along c", "isotope": "25Mg", "quadrupole_coupling_size_MHz": 3.13, "highest_NQR_line_MHz": 0.939}, "Mg3": {"Vzz_1e21_V_per_m2": 0.37, "asymmetry": 0.58, "Vzz_axis": "at right angles to c", "isotope": "25Mg", "quadrupole_coupling_size_MHz": 1.76, "highest_NQR_line_MHz": 0.499}}}, "ground_state": {"method": "r²SCAN", "program": "dft", "energy_above_hull_meV_per_atom": 57, "magnetic_order": "none"}, "notes_on_the_results": {"notes": ["At Mg1, a coarser mesh of k-points changes the gradient by 53%.", "At Mg3, a coarser mesh of k-points changes the gradient by 6%.", "At Ba and Ca, a coarser mesh of k-points may change the gradient by up to a quarter, or by 0.04 × 10²¹ V/m² where it is small."]}, "run_times": {"this_property": ["r²SCAN single point with electric field gradients (12 atoms, 500 k-points): 7 s on 16 vCPUs (AMD EPYC).", "r²SCAN single point with electric field gradients (12 atoms, 256 k-points): 18 s on 4 vCPUs (AMD EPYC).", "Together these used 3.1 vCPU-minutes."]}}